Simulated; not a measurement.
{"formula": "MgCdSe2", "space_group": "Cm", "property": "dielectric response", "method": {"name": "r²SCAN perturbation theory for the field, and r²SCAN+rVV10 finite displacements for the vibrations, at 0 K", "program": "dft", "known_error": "In our tests against measurements, in r²SCAN, electronic permittivities of main-group and closed-shell compounds were typically 4% too high (65 crystals), and static ones under 20 were 4% off (85, mostly measured at room temperature)."}, "notes": ["The indices and the reflectance, at normal incidence, hold well below the gap and above the vibrations, and the polarisability is by Clausius and Mossotti's relation. A single permittivity is a mean over directions, and the single index and the reflectance follow from the mean electronic permittivity. The principal indices are listed lowest first, and the birefringence is their spread.", "Tensors have x along a and y in the plane of a and b, and a Born tensor is that of the atom at its site's listed position, with a row for each direction of the field. An element's sites are numbered in the structure's order.", "The listed frequencies are harmonic, at Γ and transverse, with each degenerate set given once. Stability away from Γ wasn't calculated.", "The static permittivity is for a cell that keeps its shape, so it leaves out any part from a piezoelectric strain.", "The remaining notes are on the crystal's structure and ground state.", "The gap in r²SCAN+rVV10 is typically 20 to 30% too narrow, by our tests."], "values": {"static_permittivity": 7.95, "electronic_permittivity": 5.14, "ionic_permittivity": 2.81, "refractive_index": 2.27, "principal_refractive_indices": [2.255, 2.264, 2.283], "birefringence": 0.029, "reflectance_below_the_gap": 0.15, "electronic_polarisability_Å3_per_formula_unit": 15.1, "static_permittivity_tensor": [[8.12, 0, 0.25], [0, 7.82, 0], [0.25, 0, 7.92]], "electronic_permittivity_tensor": [[5.17, 0, 0.06], [0, 5.13, 0], [0.06, 0, 5.13]], "born_charges_e": [{"site": "Mg1", "mean": 1.92, "tensor": [[2.04, 0, -0.08], [0, 1.87, 0], [-0.05, 0, 1.86]]}, {"site": "Mg2", "mean": 1.95, "tensor": [[2.04, 0, 0.03], [0, 1.82, 0], [-0.02, 0, 1.98]]}, {"site": "Cd1", "mean": 2.13, "tensor": [[2.09, 0, 0.14], [0, 2.15, 0], [0.1, 0, 2.16]]}, {"site": "Cd2", "mean": 2.12, "tensor": [[2.11, 0, 0.06], [0, 2.17, 0], [0.09, 0, 2.08]]}, {"site": "Se1", "mean": -2.03, "tensor": [[-2.02, 0, 0.01], [0, -2.13, 0], [-0.01, 0, -1.95]]}, {"site": "Se2", "mean": -2.08, "tensor": [[-2.05, 0, -0.08], [0, -2.09, 0], [-0.12, 0, -2.1]]}, {"site": "Se3", "mean": -2.04, "tensor": [[-2.14, 0, -0.09], [0, -1.88, 0], [-0.06, 0, -2.1]]}, {"site": "Se4", "mean": -1.98, "tensor": [[-2.08, 0, 0.01], [0, -1.91, 0], [0.06, 0, -1.94]]}], "infrared_active_frequencies_cm-1": [36, 38, 53, 54, 55, 63, 144, 153, 161, 173, 173, 177, 177, 181, 187, 273, 273, 275, 280, 286, 298], "permittivity_that_each_adds": [0.0, 0.0, 0.07, 0.0, 0.07, 0.0, 0.0, 0.26, 0.02, 0.33, 0.51, 0.12, 0.18, 0.04, 0.02, 0.12, 0.24, 0.16, 0.25, 0.37, 0.04], "other_optical_frequencies_cm-1": [], "highest_polar_longitudinal_frequency_cm-1": 322}, "structure": {"cell": {"a": 15.682, "b": 4.265, "c": 7.363, "beta": 117.87}, "sites": [["Mg", "2a", 0, 0, 0], ["Mg", "2a", 0.2528, 0, 0.5879], ["Cd", "2a", 0.5027, 0, 0.5003], ["Cd", "2a", 0.7496, 0, 0.081], ["Se", "2a", 0.0674, 0, 0.392], ["Se", "2a", 0.3123, 0, 0.3175], ["Se", "2a", 0.5588, 0, 0.899], ["Se", "2a", 0.814, 0, 0.8071]], "relaxed_in": "r²SCAN+rVV10", "starting_structure": "a calculated one from the Alexandria database"}, "ground_state": {"method": "r²SCAN+rVV10", "program": "dft", "energy_above_hull_meV_per_atom": 12, "magnetic_order": "none"}, "notes_on_the_results": {"notes": ["Of the 2.81 that the ions add to the mean permittivity, 0.51 comes from the vibration at 173 cm⁻¹ (kinetic energy 66% Se and 33% Cd), 0.37 from that at 286 cm⁻¹ (88% Mg and 11% Se) and 0.33 from that at 173 cm⁻¹ (66% Se and 34% Cd). The lowest vibration that adds 0.1 or more is at 153 cm⁻¹ (52% Se and 45% Cd), and adds 0.26. The polar vibrations' mean frequency, weighted by what each adds and taken over inverse squares, is 174 cm⁻¹. That leaves out those under 55 cm⁻¹, which together add only 0.08.", "The lowest optical vibration's kinetic energy is 64% Cd and 35% Se, and the highest one's 92% Mg."]}, "run_times": {"this_property": ["r²SCAN+rVV10 finite-difference Γ-point phonons with their ground state (8 atoms, 64 k-points): 92 s on 16 vCPUs (AMD EPYC).", "r²SCAN DFPT permittivity and Born charges with their ground state (8 atoms, 64 k-points, 200-point k-mesh for the density and further k-points of its own for the field's response): 61 s on 16 vCPUs (AMD EPYC).", "Together these used 41 vCPU-minutes."]}}